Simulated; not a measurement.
{"formula": "W3MoTe6Se2", "space_group": "P-6m2", "property": "orbital make-up of the electronic states", "method": {"name": "r²SCAN+rVV10, with Löwdin's projections of the states", "program": "our DFT code", "known_error": "In our tests on 61 crystals, our DFT code and VASP agreed within 0.05 eV on a centre and 1 point on a share nine times in ten, but another choice of orbitals often changes a share by 10 to 60% of itself, and typically moves a centre by 0.1 eV, or by 0.3 for an early metal's d and 0.7 for a metal's p."}, "notes": ["Our DFT code projects the states on free atoms' orbitals, made orthogonal by Löwdin's method, and our own script averages over energy, so counts and shares are approximate.", "A shell's centre is the mean energy of the middle 80% of its filled states, over all its element's atoms, and its marks are the means around their 10% and 90% points. Its count includes its share of the bonds, so a formally empty shell has one too.", "Energies are from the valence-band top, and states are counted down to −17 eV. A shell may have gaps between its marks, so its centre is a mean and needn't be a level. Weight in a distant band can pull a mark far out, and the centre too.", "The shares of the highest filled and the lowest empty state are means over any states that are degenerate with them. Those within 0.3 eV can differ, since a flatter band nearby can outweigh that state.", "The rest of the states lies in shells that aren't named, such as most elements' outer s, or in no orbital, as between the atoms. Most metals' empty p shells aren't projected on, so their neighbours' counts and shares take in part of that weight.", "These states are calculated without spin–orbit coupling, which would split Se 4p, Te 5p and W 5d, and could mix or swap the make-up of the band edges.", "The remaining notes are on the crystal's structure and ground state.", "With spin–orbit coupling a gap in r²SCAN+rVV10 is usually too narrow, so it needn't be nearer the real one than the gap without."], "caution": "The crystal's structure or ground state is in some doubt; see the notes after the results.", "values": {"filled_shells": {"W 5d": {"electrons_per_atom": 5.2, "centre_eV": -2.49, "lower_mark_eV": -6.7, "upper_mark_eV": -0.6}, "Mo 4d": {"electrons_per_atom": 5.2, "centre_eV": -3.27, "lower_mark_eV": null, "upper_mark_eV": -1.3}, "Te 5s": {"electrons_per_atom": 1.8, "centre_eV": -11.45, "lower_mark_eV": -12.9, "upper_mark_eV": -6.4}, "Te 5p": {"electrons_per_atom": 4.1, "centre_eV": -3.33, "lower_mark_eV": -5.8, "upper_mark_eV": -1.0}, "Se 4p": {"electrons_per_atom": 4.2, "centre_eV": -3.87, "lower_mark_eV": -5.8, "upper_mark_eV": -1.9}}, "shares_within_0.3_eV_of_the_valence_band_top_percent": {"W 5d": 71, "Te 5p": 19, "Mo 4d": 3, "Se 4p": 1, "Te 5s": 1, "the rest": 5}, "shares_within_0.3_eV_of_the_conduction_band_bottom_percent": {"Mo 4d": 84, "Se 4p": 10, "the rest": 6}, "shares_of_the_highest_filled_state_percent": {"W 5d": 80, "Te 5p": 16, "the rest": 3}, "shares_of_the_lowest_empty_state_percent": {"Mo 4d": 85, "Se 4p": 9, "the rest": 7}}, "structure": {"cell": {"a": 3.478, "c": 27.865}, "sites": [["W", "1a", 0, 0, 0], ["W", "2h", "1/3", "2/3", 0.2572], ["Mo", "1b", 0, 0, 0.5], ["Te", "2g", 0, 0, 0.1918], ["Te", "2g", 0, 0, 0.3227], ["Te", "2h", "1/3", "2/3", 0.0654], ["Se", "2h", "1/3", "2/3", 0.4424]], "relaxed_in": "r²SCAN+rVV10", "starting_structure": "a calculated one from the Alexandria database"}, "ground_state": {"method": "r²SCAN+rVV10", "program": "our DFT code", "energy_above_hull_meV_per_atom": 59, "magnetic_order": "none"}, "notes_on_the_results": {"notes": ["Part of Mo 4d lies far down, among the s bands, which pull its lower mark down to −7.4 eV, so that isn't given as a value.", "The remaining notes are on the crystal's structure and ground state.", "In r²SCAN+rVV10, a gap as narrow as this crystal's is often half the real one, or less."]}, "run_times": {"this_property": ["Our DFT code, r²SCAN+rVV10 single point with density of states (12 atoms, 300 k-points, 972-point k-mesh for the density of states): 45 s on 16 vCPUs (Intel Xeon)."]}}